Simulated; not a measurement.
{"formula": "Ag3Sb2F18", "space_group": "P2_1/c", "property": "electric field gradients and quadrupole couplings", "method": {"name": "r²SCAN+rVV10", "program": "dft", "known_error": "In our tests on 74 crystals, none a known magnet or with a U, 83 quadrupole couplings lay typically 10% from the measured ones, but small ones can be far off, and in four salts with nearly degenerate d orbitals Fe's Mössbauer splittings were mostly 1.6 to 3 times too large."}, "notes": ["The gradients are for atoms at rest. Vzz is the tensor's principal value of largest size. A coupling is the size of eQVzz/h, for the isotope's tabulated quadrupole moment Q (Stone, IAEA, INDC(NDS)-0833, 2021). A site's number counts its element's sites in the structure's order.", "Spin–orbit coupling is left out, which can move the gradients at and beside Sb. In our tests it moved some heavy elements' by next to nothing, and Bi's in Bi₂Se₃ by over half.", "The gradients are those of the magnetic state, whose order, uneven filling of the orbitals or slight distortion can give a site a gradient or an asymmetry that the structure's symmetry forbids. Where it makes a site's atoms differ, the largest is given. An NQR line leaves out the hyperfine field of that order, which would split it.", "The remaining notes are on the crystal's structure and ground state.", "Without a U, the gap in r²SCAN+rVV10 of a compound with moments on an open d shell can be several times too narrow.", "r²SCAN+rVV10 can choose the wrong magnetic order, or give one to a crystal that really has none."], "values": {"sites": {"Ag1": {"Vzz_1e21_V_per_m2": -19.0, "asymmetry": 0.21}, "Ag2": {"Vzz_1e21_V_per_m2": -27.1, "asymmetry": 0.17}, "Sb": {"Vzz_1e21_V_per_m2": 10.0, "asymmetry": 0.33, "Vzz_axis": "towards a neighbouring F", "isotope": "121Sb", "quadrupole_coupling_size_MHz": 132, "highest_NQR_line_MHz": 38.7}, "F1": {"Vzz_1e21_V_per_m2": 30.8, "asymmetry": 0.06}, "F2": {"Vzz_1e21_V_per_m2": 19.1, "asymmetry": 0.72}, "F3": {"Vzz_1e21_V_per_m2": 16.4, "asymmetry": 0.08}, "F4": {"Vzz_1e21_V_per_m2": 21.3, "asymmetry": 0.51}, "F5": {"Vzz_1e21_V_per_m2": 19.9, "asymmetry": 0.22}, "F6": {"Vzz_1e21_V_per_m2": 16.7, "asymmetry": 0.1}, "F7": {"Vzz_1e21_V_per_m2": 17.4, "asymmetry": 0.01}, "F8": {"Vzz_1e21_V_per_m2": 17.4, "asymmetry": 0.08}, "F9": {"Vzz_1e21_V_per_m2": 16.5, "asymmetry": 0.03}}}, "structure": {"cell": {"a": 8.691, "b": 8.309, "c": 9.967, "beta": 120.62}, "sites": [["Ag", "2a", 0, 0, 0], ["Ag", "4e", 0.1766, 0.1686, 0.3694], ["Sb", "4e", 0.3569, 0.6307, 0.2184], ["F", "4e", 0.1066, 0.2103, 0.6889], ["F", "4e", 0.1443, 0.5215, 0.7437], ["F", "4e", 0.1558, 0.6337, 0.2444], ["F", "4e", 0.1945, 0.1365, 0.9865], ["F", "4e", 0.2116, 0.0222, 0.5435], ["F", "4e", 0.2395, 0.7082, 0.5652], ["F", "4e", 0.4461, 0.0486, 0.8481], ["F", "4e", 0.4646, 0.1159, 0.3338], ["F", "4e", 0.4818, 0.7198, 0.8793]], "relaxed_in": "r²SCAN+rVV10", "starting_structure": "a guess, made by putting other elements into another crystal's structure, and relaxing or resizing it with learned potentials"}, "ground_state": {"method": "r²SCAN+rVV10", "program": "dft", "energy_above_hull_meV_per_atom": 0, "magnetic_order": "antiferromagnetic"}, "notes_on_the_results": {"notes": ["By Löwdin's projections, Sb's p orbital along the axis of Vzz holds 0.48 electrons, and the two across it 0.48 each on average. These counts move charge from anions to cations, so they compare only between sites with like neighbours, and to about 0.03 electron. In our tests an imbalance of under 0.2 electron followed the gradient poorly."]}, "run_times": {"this_property": ["r²SCAN+rVV10 single point with electric field gradients (46 atoms, 72 k-points, spin-polarised): 2.1 min on 16 vCPUs (AMD EPYC).", "r²SCAN+rVV10 single point (46 atoms, 72 k-points, spin-polarised): 2.6 min on 16 vCPUs (AMD EPYC).", "Together these used 76 vCPU-minutes."]}}